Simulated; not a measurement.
{"formula": "Ba2Ta6O15(TeO3)2", "space_group": "C2/m", "property": "electric field gradients and quadrupole couplings", "method": {"name": "r²SCAN", "program": "dft", "known_error": "In our tests on 74 crystals, 83 quadrupole couplings of various elements lay typically 10% from the measured ones, and within 25% four times in five, though small ones can be far off."}, "notes": ["The gradients are for atoms at rest. Vzz is the tensor's principal value of largest size. A coupling is the size of eQVzz/h, for the isotope's tabulated quadrupole moment Q (Stone, IAEA, INDC(NDS)-0833, 2021). A site's number counts its element's sites in the structure's order.", "Spin–orbit coupling is left out, which can move the gradients at and beside Ta and Te. In our tests it moved some heavy elements' by next to nothing, and Bi's in Bi₂Se₃ by over half.", "The remaining notes are on the crystal's structure and ground state.", "In a wide-gap oxide of Ti, V, Nb, Ta, Mo or W, the gap in r²SCAN is typically 0 to 15% below the measured edge of absorption, by our tests."], "caution": "Some of these results are doubtful; see the notes after them.", "structure": {"cell": {"a": 16.751, "b": 5.694, "c": 9.613, "beta": 96.77}, "sites": [["Ba", "4i", 0.1372, 0, 0.5283], ["Ta", "4i", 0.0996, 0, 0.9192], ["Ta", "4i", 0.3236, 0, 0.8264], ["Ta", "4i", 0.4793, 0, 0.3355], ["Te", "4i", 0.2748, 0, 0.2481], ["O", "2a", 0, 0, 0], ["O", "4h", 0, 0.2791, 0.5], ["O", "4i", 0.2093, 0, 0.8479], ["O", "4i", 0.358, 0, 0.3975], ["O", "4i", 0.4181, 0, 0.721], ["O", "8j", 0.066, 0.2412, 0.7792], ["O", "8j", 0.1454, 0.2487, 0.0536], ["O", "8j", 0.218, 0.2404, 0.3307]], "relaxed_in": "r²SCAN", "starting_structure": "a measured one from the Crystallography Open Database"}, "values": {"sites": {"Ba": {"Vzz_1e21_V_per_m2": 10.6, "asymmetry": 0.12, "isotope": "137Ba", "quadrupole_coupling_size_MHz": 60.4, "highest_NQR_line_MHz": 30.3}, "Ta1": {"Vzz_1e21_V_per_m2": -4.59, "asymmetry": 0.39, "isotope": "181Ta", "quadrupole_coupling_size_MHz": 352, "highest_NQR_line_MHz": 74.2}, "Ta2": {"Vzz_1e21_V_per_m2": 13.4, "asymmetry": 0.28, "isotope": "181Ta", "quadrupole_coupling_size_MHz": 1029, "highest_NQR_line_MHz": 219}, "Ta3": {"Vzz_1e21_V_per_m2": -6.58, "asymmetry": 1.0, "isotope": "181Ta", "quadrupole_coupling_size_MHz": 504, "highest_NQR_line_MHz": 96.5}, "Te": {"Vzz_1e21_V_per_m2": -47.9, "asymmetry": 0.05}, "O1": {"Vzz_1e21_V_per_m2": 1.49, "asymmetry": 0.07, "Vzz_axis": "towards a neighbouring Ta", "isotope": "17O", "quadrupole_coupling_size_MHz": 0.923, "highest_NQR_line_MHz": 0.277}, "O2": {"Vzz_1e21_V_per_m2": 1.22, "asymmetry": 0.55, "Vzz_axis": "at 46° to its shortest bond (to Ta)", "isotope": "17O", "quadrupole_coupling_size_MHz": 0.754, "highest_NQR_line_MHz": 0.215}, "O3": {"Vzz_1e21_V_per_m2": 2.82, "asymmetry": 0.63, "Vzz_axis": "towards a neighbouring Ta", "isotope": "17O", "quadrupole_coupling_size_MHz": 1.74, "highest_NQR_line_MHz": 0.491}, "O4": {"Vzz_1e21_V_per_m2": 10.1, "asymmetry": 0.07, "Vzz_axis": "towards a neighbouring Te", "isotope": "17O", "quadrupole_coupling_size_MHz": 6.26, "highest_NQR_line_MHz": 1.88}, "O5": {"Vzz_1e21_V_per_m2": 1.83, "asymmetry": 0.24, "Vzz_axis": "towards a neighbouring Ta", "isotope": "17O", "quadrupole_coupling_size_MHz": 1.14, "highest_NQR_line_MHz": 0.337}, "O6": {"Vzz_1e21_V_per_m2": 2.17, "asymmetry": 0.55, "Vzz_axis": "towards a neighbouring Ta", "isotope": "17O", "quadrupole_coupling_size_MHz": 1.34, "highest_NQR_line_MHz": 0.382}, "O7": {"Vzz_1e21_V_per_m2": 1.57, "asymmetry": 0.54, "Vzz_axis": "towards a neighbouring Ta", "isotope": "17O", "quadrupole_coupling_size_MHz": 0.973, "highest_NQR_line_MHz": 0.278}, "O8": {"Vzz_1e21_V_per_m2": 10.1, "asymmetry": 0.23, "Vzz_axis": "towards a neighbouring Te", "isotope": "17O", "quadrupole_coupling_size_MHz": 6.26, "highest_NQR_line_MHz": 1.86}}}, "ground_state": {"method": "r²SCAN", "program": "dft", "energy_above_hull_meV_per_atom": 0, "magnetic_order": "none"}, "notes_on_the_results": {"notes": ["By Löwdin's projections, O3's p orbital along the axis of Vzz holds 1.61 electrons, and the two across it 1.70 each on average; O4's p orbital along the axis of Vzz holds 1.48 electrons, and the two across it 1.76 each on average; O8's p orbital along the axis of Vzz holds 1.48 electrons, and the two across it 1.76 each on average. These counts move charge from anions to cations, so they compare only between sites with like neighbours, and to about 0.03 electron. In our tests such counts followed large changes of a gradient, but not always those of about 10%.", "Where the asymmetry is near 1, Vzz's sign and axis say little."]}, "run_times": {"this_property": ["r²SCAN single point with electric field gradients (31 atoms, 96 k-points): 17 s on 16 vCPUs (AMD EPYC).", "r²SCAN single point (31 atoms, 96 k-points): 20 s on 16 vCPUs (AMD EPYC).", "Together these used 9.9 vCPU-minutes."]}}